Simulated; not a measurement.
{"formula": "KPbBrF2", "space_group": "Cmcm", "property": "effective masses", "method": {"name": "r²SCAN without spin–orbit coupling or phonons, as the bare bands' conductivity masses, averaged over each edge's carriers at 300 K", "program": "The DFT code and BoltzTraP2 26.3.1"}, "notes": ["A carrier's mass is the harmonic mean over directions.", "The distance to the next band is the least at one k-point, among the states within 0.1 eV of the edge.", "Spin–orbit coupling on its heavy atoms can change the masses markedly.", "Coordinates of k are in the reciprocal axes of the conventional cell.", "The remaining notes are on the crystal's structure and ground state.", "Without spin–orbit coupling, the gap in r²SCAN of a halide of Tl or Pb is typically about 10% too narrow.", "With spin–orbit coupling a gap in r²SCAN is usually too narrow, so it needn't be nearer the real one than the gap without."], "caution": "Some of these results are doubtful; see the notes after them.", "structure": {"cell": {"a": 5.997, "b": 13.045, "c": 5.792}, "sites": [["K", "4c", 0, 0.1097, 0.25], ["Pb", "4c", 0, 0.4005, 0.25], ["Br", "4c", 0, 0.755, 0.25], ["F", "8e", 0.2777, 0, 0]], "relaxed_in": "r²SCAN", "starting_structure": "a calculated one from the Open Quantum Materials Database"}, "values": {"electron_mass_mₑ": 1.0, "electron_masses_by_direction_mₑ": {"along a": 0.83, "along b": 1.1, "along c": 1.3}, "electron_density_of_states_mass_mₑ": 1.8, "effective_density_of_conduction_states_at_300_K_per_cm3": 6.1e+19, "conduction_bottom_at": "near k = (0.32, 0, 0)", "distance_to_the_next_conduction_band_eV": 0.33, "hole_mass_mₑ": 3.2, "hole_masses_by_direction_mₑ": {"along a": 2.1, "along c": 2.8, "along b": 8.5}, "hole_density_of_states_mass_mₑ": 4.7, "effective_density_of_valence_states_at_300_K_per_cm3": 2.6e+20, "valence_top_at": "near k = (0.6, 0, 0)", "distance_to_the_next_valence_band_eV": 0.0}, "ground_state": {"method": "r²SCAN", "program": "dft", "energy_above_hull_meV_per_atom": 0, "magnetic_order": "none"}, "notes_on_the_results": {"on_the_method": {"known_error": "We have no test on bands as narrow as its holes', whose masses depend strongly on the functional, and whose real carriers often hop as small polarons."}}, "run_times": {"this_property": ["r²SCAN single point with band energies, 2 runs (10 atoms, 48 k-points): 8 s (bands at 2 k-points) and 17 s (bands at 58 k-points) on 4 vCPUs (Intel Xeon).", "r²SCAN single point with band energies, 4 runs (10 atoms, 48 k-points): from 8 s (bands at 256 k-points) to 11 s (bands at 320 k-points) on 16 vCPUs, summing to 38 s.", "BoltzTraP2, band interpolation and Boltzmann transport (10 atoms, 6 bands, 547 irreducible k-points): 9 s on 4 vCPUs (AMD EPYC).", "Together these used 12 vCPU-minutes."]}}